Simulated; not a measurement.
{"material": "Pm-3n V₃Sn(100) on P6₄22 TaSi₂(10-11)", "family": "joints between two conductors", "design": {"substrate": "TaSi2", "film": "V3Sn", "fit": 1}, "method": "One abrupt interface between two stoichiometric slabs in vacuum, at 0 K, with the film strained to the substrate. Each crystal was relaxed beforehand in r²SCAN+rVV10 in VASP. The learned potential PET-MAD ranked its faces and endings, and with D3 chose the arrangement, and but for a ferromagnet set the film's thinning and inner displacements and each slab's far face, which DFT holds as they are. r²SCAN+rVV10 in our DFT code (PAW, 480 eV, dipole correction) relaxed up to 6 Å on each side of the interface, and the same atoms of each slab alone, for up to three pairs of endings. The values are those of the pair with the highest work of separation less what its two cuts cost in the potential.", "check_against_measurements": {"summary": "The works were compared with published values for 30 pairs. The 6 pairs of solid elements, whose values rest on estimated surface energies, were 0.27 J/m² off (root mean square), but the 24 of a metal on a carbide, nitride or boride, mostly measured as liquid drops and then raised by 28% (the median by which the solid metals' calculated surface energies exceed their liquids' measured surface tensions), were 1.3 J/m² too high on average, and their differences hardly beat predicting none (1.15 against 1.26 J/m²). The work functions of 41 faces, nearly all of elements, were 0.31 eV off, and 0.11 eV too low on average. Works between other compounds, and the distance, are unchecked. About a fifth of the library was added after this comparison: most of its magnets, ordered alloys and semimetals, every crystal of over 24 atoms, and those with Pr, Nd or a noble gas.", "properties": {"work of separation": {"bar": "missed, with an error in a change of 1.18 J/m², against a bar of 0.45 and 1.44 for predicting no change", "least_change_taken_as_resolved": "1.45 J/m²"}, "contact potential": {"bar": "missed, with an error in a change of 0.41 eV, against a bar of 0.30 and 0.82 for predicting no change", "least_change_taken_as_resolved": "0.45 eV"}}}, "known_limit": "Where a line on other endings gives only their values, their warnings weren't printed. Such an ending may have a field, charge in its bands, next to no gap or rearranged atoms, as about half of those in a test of junctions did.", "warnings": ["Nothing tests whether the two crystals would react, or whether this interface could be grown. Other faces, endings or oxygen contents can give very different values."], "substrate": {"formula": "TaSi2", "space_group": "P6_422", "lattice_lengths_A": [4.767, 4.767, 6.553], "face": "(10-11)", "cells_in_the_ending": 1, "outer_planes_before_relaxing": "Si, TaSi at 0.5 Å, Ta at 1.1 Å, TaSi at 1.7 Å", "bare_work_function_eV": 4.63}, "film": {"formula": "V3Sn", "space_group": "Pm-3n", "lattice_lengths_A": [4.928, 4.928, 4.928], "face": "(100)", "cells_in_the_ending": 1, "outer_planes_before_relaxing": "V, V₂Sn at 1.2 Å, V at 2.5 Å", "bare_work_function_eV": 3.69}, "fit": "3 cells of V₃Sn(100) on 2 of TaSi₂(10-11), with [010] along [1-210], in 73.8 Å² and 132 atoms; the film is strained by +4.8% and −3.2% in the plane and −0.1% along its normal", "values": {"work_of_separation_J_per_m2": 4.01, "shortest_distance_across_A": 2.38, "contact_potential_eV": -0.94}, "standard_errors": {"work_of_separation_J_per_m2": 0.1, "contact_potential_eV": 0.04, "shortest_distance_across_A": 0.05}, "definitions": {"work_of_separation_J_per_m2": "The energy to part the interface into two relaxed slabs, with the film still strained.", "shortest_distance_across_A": "The shortest distance between an atom of the substrate and one of the film.", "contact_potential_eV": "The film's work function less the substrate's, on the bare faces that join.", "standard_errors": "Rough allowances for tied endings, a field in a slab or charge in r²SCAN's bands. They aren't statistical, and leave out the method's own error."}, "search": ["the learned potential PET-MAD, with D3's dispersion, relaxed 48 placings of 6 pairs of endings, and has a work of separation of 4.47 J/m² for this one", "TaSi₂ ends, before relaxing and in one cell of its face, in Si, TaSi at 0.5 Å, Ta at 1.1 Å, TaSi at 1.7 Å", "V₃Sn ends, before relaxing and in one cell of its face, in V, V₂Sn at 1.2 Å, V at 2.5 Å"], "other_endings": ["in the same DFT with TaSi₂ ending in Si, Si at 0.7 Å, TaSi at 1.2 Å, Ta at 1.8 Å, which ranks 0.06 J/m² behind: contact potential −1.02 eV and work of separation 3.81 J/m²", "in the same DFT with TaSi₂ ending in Si₂, Si at 0.7 Å, TaSi at 1.2 Å, Ta at 1.8 Å, which ranks 0.15 J/m² behind: contact potential −1.33 eV and work of separation 3.84 J/m²", "another pair of endings ties with the first, in this ranking or in the potential's alone, so its values could have come first"], "bonding": "shortest distance across 2.38 Å (V–Si, the film's atom first); contacts within 1.17 times their covalent radii and 0.7 Å of both atoms' shortest: V–Si 21.7 per nm² at 2.38–3.07 Å, V–Ta 13.5 per nm² at 2.56–3.22 Å, Sn–Si 4.1 per nm² at 2.59–2.71 Å, Sn–Ta 4.1 per nm² at 2.91–3.10 Å", "structure": {"cell_A": [[4.767, 0.0, 0.0], [0.0, 15.489, 0.0], [0.0, 0.0, 38.4]], "symbols": "Si Si Si Si Ta Ta Ta Si Si Si Si Si Si Ta Ta Ta Si Si Si Si Si Si Ta Ta Ta Si Si Si Si Si Si Ta Ta Ta Si Si Si Si Si Si Ta Ta Ta Si Si Si Si Si Si Ta Ta Ta Si Si Si Si Si Si Ta Ta Ta Si Si Si Si Si Si Ta Ta Ta Si Si V V Sn V V V Sn V V V Sn V V V Sn V V V Sn V V V Sn V V V Sn V V V Sn V V V Sn V V V Sn V V V Sn V V V Sn V V V Sn V V V Sn V V V Sn V", "substrate_atoms": 72, "positions_from_the_learned_potential_A": [[1.22, 3.47, 6.68], [1.17, 1.0, 6.66], [2.37, 6.36, 7.24], [3.62, 1.49, 7.69], [3.59, 4.09, 7.77], [4.74, 7.06, 8.34], [1.18, 2.25, 9.02], [1.22, 4.84, 8.92], [2.35, 7.74, 9.41], [3.5, 5.54, 10.05], [3.51, 2.98, 10.1], [2.39, 0.77, 10.71], [1.25, 3.7, 11.23], [1.19, 6.3, 11.25], [0.0, 1.5, 11.82], [3.58, 4.44, 12.4], [3.63, 7.04, 12.43], [2.38, 2.19, 12.93], [1.13, 7.74, 13.54], [1.13, 5.19, 13.59], [0.0, 3.0, 14.2], [3.62, 5.9, 14.67], [1.21, 0.73, 14.7], [2.42, 3.68, 15.26], [1.15, 6.64, 15.86], [3.67, 1.45, 15.81], [0.04, 4.42, 16.36], [1.16, 2.19, 16.93], [3.44, 7.34, 17.06], [2.37, 5.14, 17.56], [3.67, 0.45, 18.13], [3.62, 2.94, 18.0], [4.72, 5.73, 18.79], [1.37, 1.24, 19.26], [1.75, 3.84, 19.54], [2.4, 6.3, 19.75], [3.61, 11.22, 6.68], [3.55, 8.75, 6.66], [4.75, 14.1, 7.24], [1.24, 9.24, 7.69], [1.2, 11.84, 7.77], [2.35, 14.81, 8.34], [3.56, 9.99, 9.02], [3.6, 12.58, 8.92], [4.73, 15.48, 9.41], [1.11, 13.28, 10.05], [1.13, 10.73, 10.1], [0.01, 8.52, 10.71], [3.63, 11.45, 11.23], [3.57, 14.04, 11.25], [2.38, 9.24, 11.82], [1.19, 12.19, 12.4], [1.25, 14.79, 12.43], [4.77, 9.94, 12.93], [3.52, 15.49, 13.54], [3.52, 12.94, 13.59], [2.38, 10.74, 14.2], [1.27, 13.62, 14.7], [3.54, 8.49, 14.71], [4.73, 11.45, 15.35], [3.61, 14.34, 15.92], [1.18, 9.24, 15.88], [2.33, 12.13, 16.5], [3.44, 9.95, 17.01], [1.18, 15.12, 17.05], [0.04, 12.92, 17.74], [1.07, 8.01, 18.08], [1.03, 10.58, 18.28], [2.46, 13.76, 18.88], [3.31, 8.78, 19.28], [3.03, 11.3, 19.59], [0.05, 14.63, 19.72], [1.61, 15.42, 31.31], [3.53, 15.42, 31.31], [2.57, 12.84, 31.74], [0.19, 12.84, 30.22], [2.56, 14.05, 29.08], [2.56, 11.63, 29.08], [0.18, 15.42, 29.02], [0.18, 12.84, 27.94], [1.43, 15.43, 26.6], [3.71, 15.42, 26.6], [2.57, 12.84, 26.61], [0.19, 12.83, 25.29], [2.52, 14.1, 24.16], [2.66, 11.58, 24.2], [0.12, 15.42, 24.16], [0.32, 12.82, 22.98], [1.3, 15.23, 21.71], [3.61, 0.07, 21.7], [2.72, 12.85, 21.75], [0.37, 12.34, 20.33], [1.61, 10.25, 31.31], [3.53, 10.26, 31.31], [2.57, 7.67, 31.74], [0.19, 7.68, 30.22], [2.56, 8.89, 29.08], [2.56, 6.46, 29.08], [0.18, 10.26, 29.02], [0.18, 7.68, 27.94], [1.43, 10.26, 26.6], [3.71, 10.26, 26.6], [2.57, 7.68, 26.61], [0.2, 7.69, 25.33], [2.66, 8.99, 24.27], [2.52, 6.4, 24.23], [0.29, 10.27, 24.13], [0.49, 7.7, 23.05], [1.61, 10.2, 21.59], [4.11, 10.29, 21.57], [2.93, 7.75, 21.91], [0.67, 7.94, 20.5], [1.61, 5.09, 31.31], [3.53, 5.1, 31.31], [2.57, 2.51, 31.74], [0.19, 2.52, 30.22], [2.56, 3.73, 29.08], [2.56, 1.3, 29.08], [0.18, 5.1, 29.02], [0.18, 2.51, 27.94], [1.43, 5.1, 26.6], [3.71, 5.1, 26.6], [2.57, 2.52, 26.61], [0.17, 2.52, 25.31], [2.49, 3.78, 24.19], [2.5, 1.22, 24.21], [0.12, 5.1, 24.14], [4.61, 2.54, 23.01], [1.22, 5.22, 21.64], [3.59, 4.99, 21.64], [2.17, 2.44, 21.81], [4.44, 2.97, 20.46]], "relaxed_positions_A": [[1.22, 3.47, 6.68], [1.17, 1.0, 6.66], [2.37, 6.36, 7.24], [3.62, 1.49, 7.69], [3.59, 4.09, 7.77], [4.74, 7.06, 8.34], [1.18, 2.25, 9.02], [1.22, 4.84, 8.92], [2.35, 7.74, 9.41], [3.5, 5.54, 10.05], [3.51, 2.98, 10.1], [2.39, 0.77, 10.71], [1.25, 3.7, 11.23], [1.19, 6.3, 11.25], [0.0, 1.5, 11.82], [3.58, 4.44, 12.4], [3.63, 7.04, 12.43], [2.38, 2.19, 12.93], [1.13, 7.74, 13.54], [1.13, 5.19, 13.59], [0.0, 3.0, 14.2], [3.62, 5.91, 14.7], [1.21, 0.74, 14.72], [2.42, 3.69, 15.28], [1.18, 6.65, 15.9], [3.66, 1.48, 15.89], [0.04, 4.41, 16.39], [1.16, 2.21, 16.98], [3.46, 7.4, 17.12], [2.4, 5.18, 17.64], [3.7, 0.46, 18.21], [3.62, 2.97, 18.08], [4.76, 5.8, 18.84], [1.38, 1.25, 19.33], [1.76, 3.87, 19.62], [2.46, 6.35, 19.84], [3.61, 11.22, 6.68], [3.55, 8.75, 6.66], [4.75, 14.1, 7.24], [1.24, 9.24, 7.69], [1.2, 11.84, 7.77], [2.35, 14.81, 8.34], [3.56, 9.99, 9.02], [3.6, 12.58, 8.92], [4.73, 15.48, 9.41], [1.11, 13.28, 10.05], [1.13, 10.73, 10.1], [0.01, 8.52, 10.71], [3.63, 11.45, 11.23], [3.57, 14.04, 11.25], [2.38, 9.24, 11.82], [1.19, 12.19, 12.4], [1.25, 14.79, 12.43], [4.77, 9.94, 12.93], [3.52, 15.49, 13.54], [3.52, 12.94, 13.59], [2.38, 10.74, 14.2], [1.27, 13.63, 14.72], [3.56, 8.5, 14.74], [4.74, 11.46, 15.35], [3.62, 14.37, 15.93], [1.2, 9.25, 15.91], [2.35, 12.16, 16.51], [3.43, 9.98, 17.04], [1.2, 15.13, 17.1], [0.04, 12.95, 17.79], [1.14, 8.05, 18.17], [1.06, 10.61, 18.21], [2.44, 13.79, 18.93], [3.36, 8.92, 19.37], [2.78, 11.37, 19.82], [0.05, 14.63, 19.82], [1.56, 15.31, 31.47], [3.48, 15.32, 31.47], [2.52, 12.73, 31.9], [0.14, 12.74, 30.38], [2.52, 13.95, 29.25], [2.52, 11.52, 29.24], [0.13, 15.32, 29.18], [0.14, 12.74, 28.1], [1.38, 15.32, 26.77], [3.66, 15.32, 26.77], [2.52, 12.74, 26.77], [0.13, 12.78, 25.43], [2.48, 14.04, 24.35], [2.63, 11.56, 24.3], [0.08, 15.37, 24.3], [0.18, 12.76, 23.13], [1.25, 15.35, 21.85], [3.6, 0.03, 21.82], [2.56, 12.92, 21.89], [0.22, 12.33, 20.38], [1.56, 10.15, 31.47], [3.48, 10.16, 31.47], [2.52, 7.57, 31.9], [0.14, 7.58, 30.38], [2.52, 8.79, 29.25], [2.52, 6.36, 29.24], [0.13, 10.16, 29.18], [0.14, 7.57, 28.1], [1.38, 10.16, 26.77], [3.66, 10.16, 26.77], [2.52, 7.58, 26.77], [0.14, 7.65, 25.46], [2.66, 8.92, 24.45], [2.49, 6.39, 24.32], [0.27, 10.21, 24.28], [0.42, 7.6, 23.15], [1.45, 10.23, 21.72], [3.91, 10.36, 21.83], [2.86, 7.81, 22.02], [0.6, 7.87, 20.57], [1.56, 4.99, 31.47], [3.48, 4.99, 31.47], [2.52, 2.41, 31.9], [0.14, 2.41, 30.38], [2.52, 3.62, 29.25], [2.52, 1.2, 29.24], [0.13, 4.99, 29.18], [0.14, 2.41, 28.1], [1.38, 5.0, 26.77], [3.66, 4.99, 26.77], [2.52, 2.41, 26.77], [0.13, 2.48, 25.44], [2.48, 3.72, 24.37], [2.46, 1.21, 24.29], [0.1, 5.05, 24.27], [4.64, 2.46, 23.12], [1.25, 5.26, 21.76], [3.64, 5.07, 21.74], [2.21, 2.49, 21.92], [4.46, 3.01, 20.56]], "largest_force_eV_per_A": 0.052}, "run_times": ["structure search with the learned potential PET-MAD and D3 (132 atoms): 362 s on 16 vCPUs (AMD EPYC).", "r²SCAN+rVV10 relaxation of a slab in our DFT code, 7 runs (60 to 132 atoms): 75 to 472 s each on 16 vCPUs (AMD EPYC).", "r²SCAN+rVV10 single point of a slab in our DFT code, 7 runs (60 to 132 atoms): 45 to 252 s each on 16 vCPUs (AMD EPYC, Intel Xeon)."]}